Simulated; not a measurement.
{"formula": "BaAg2In5", "space_group": "Immm", "property": "surface energy and work function", "of": {"face": "(0 1 1)", "terminations": ["Ba, with In at 1.08 Å beneath it as cut", "In, with Ag at 0.57 Å beneath it as cut"]}, "method": {"name": "r²SCAN on a slab", "program": "dft", "known_error": "In our r²SCAN tests, work functions were 0.2 eV too low on average and up to 0.7 (37 faces of 16 crystals), and five elements' mean surface energies within 21% of measurement; compounds' are untested."}, "notes": ["The surface stress is rough: in our test on one face of a metal, it went from 0.8 to 1.9 N/m with the mesh and the thickness.", "The cut breaks 15.8 Ba–In (3.77 to 4.06 Å), 6.3 Ag–In (2.78 Å), 6.3 Ba–Ag (3.62 Å) and 6.3 In–In (3.41 Å) bonds per nm², for the two new faces together.", "The slab's two sides differ, so its energy and stress are their means, and any pair of numbers is in the order of the terminations.", "The slab is bare and stoichiometric. A learned potential (PET-OMat) chose its cut and starting positions, from which r²SCAN relaxed it, with its middle held. A reconstruction may have been missed, and no other thickness was tried."], "values": {"mean_surface_energy_J_per_m2": 0.73, "work_function_eV": [2.23, 4.3], "mean_tensile_surface_stress_averaged_over_directions_N_per_m": 0.9, "outer_atoms_move_out_from_slab_middle_A": [{"Ba": -0.35}, {"In": 0.21}]}, "structure": {"cell": {"a": 4.572, "b": 8.117, "c": 11.194}, "sites": [["Ba", "2a", 0, 0, 0], ["Ag", "4j", 0.5, 0, 0.251], ["In", "2d", 0.5, 0, 0.5], ["In", "8l", 0, 0.1902, 0.3541]], "relaxed_in": "r²SCAN", "starting_structure": "a calculated one from the Alexandria database", "slab": {"atoms": 16, "thickness_A": 13.1, "surface_cell": {"a": 4.57, "b": 7.28, "gamma": 71.7}}}, "ground_state": {"method": "r²SCAN", "program": "dft", "energy_above_hull_meV_per_atom": 30, "magnetic_order": "none"}, "notes_on_the_results": {"notes": ["Another cut of this face gives 0.69 J/m²."]}, "run_times": {"this_property": ["The learned potential PET-OMat, first guess at the structure, which DFT may not use (8 atoms): 10 s on 4 vCPUs (AMD EPYC).", "The learned potential PET-OMat, screening and relaxations of candidate slabs, 3 runs (at most 112 atoms): from 34 s (1 face) to 6.7 min (14 faces) on 16 vCPUs (AMD EPYC), summing to 8.0 min.", "r²SCAN relaxation in a fixed cell, 3 runs (cell with vacuum): from 43 s (16 atoms, 64 k-points, 4 steps) to 2.5 min (32 atoms, 20 k-points, 5 steps) on 16 vCPUs, summing to 4.1 min.", "r²SCAN relaxation in a fixed cell (40 atoms, 20 k-points, cell with vacuum, 5 steps): 2.9 min on 4 vCPUs (AMD EPYC).", "r²SCAN single point, 3 runs: from 2.2 min (40 atoms, 35 k-points, cell with vacuum) to 7.0 min (8 atoms, 1,015 k-points) on 4 vCPUs, summing to 12 min.", "r²SCAN single point, 4 runs: from 77 s (16 atoms, 144 k-points, cell with vacuum) to 2.4 min (32 atoms, 48 k-points, cell with vacuum) on 16 vCPUs (Intel Xeon), summing to 6.4 min.", "r²SCAN single point (8 atoms, 1,127 k-points): 61 s on 4 vCPUs (Intel Xeon 6975P-C).", "Together these used 6.0 vCPU-hours.", "These runs were for 4 cuts of its faces together."]}}